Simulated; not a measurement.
{"formula": "La2Bi4O9", "space_group": "P-3c1", "property": "dielectric response", "method": {"name": "r²SCAN perturbation theory, at 0 K", "program": "dft", "known_error": "In our tests of r²SCAN on salts of Pb or Bi, without spin–orbit coupling, no electronic permittivity under 10 was compared with a measurement."}, "notes": ["The indices and the reflectance, at normal incidence, hold well below the gap and above the vibrations, and the polarisability is by Clausius and Mossotti's relation. A single permittivity is a mean over directions, and the single index and the reflectance follow from the mean electronic permittivity. The principal indices are listed lowest first, and the birefringence is their spread.", "Tensors have x along a and y in the plane of a and b, and a Born tensor is that of the atom at its site's listed position, with a row for each direction of the field. An element's sites are numbered in the structure's order.", "The listed frequencies are harmonic, at Γ and transverse, with each degenerate set given once, and a negative one is imaginary. Stability away from Γ wasn't calculated.", "The remaining notes are on the crystal's structure and ground state.", "With spin–orbit coupling a gap in r²SCAN is usually too narrow, so it needn't be nearer the real one than the gap without."], "caution": "The crystal's structure or ground state is in some doubt; see the notes after the results.", "structure": {"cell": {"a": 6.259, "c": 14.813}, "sites": [["La", "4c", 0, 0, 0.1339], ["Bi", "4d", "1/3", "2/3", 0.0263], ["Bi", "4d", "1/3", "2/3", 0.3062], ["O", "6f", 0.2822, 0, 0.25], ["O", "12g", 0.0901, 0.3944, 0.9251]], "relaxed_in": "r²SCAN", "starting_structure": "a calculated one from the Alexandria database"}, "values": {"static_permittivity": null, "electronic_permittivity": 5.5, "ionic_permittivity": null, "refractive_index": 2.34, "principal_refractive_indices": [2.315, 2.359, 2.359], "birefringence": 0.044, "reflectance_below_the_gap": 0.162, "electronic_polarisability_Å3_per_formula_unit": 36.0, "static_permittivity_tensor": null, "electronic_permittivity_tensor": [[5.56, 0, 0], [0, 5.56, 0], [0, 0, 5.36]], "born_charges_e": [{"site": "La", "mean": 4.49, "tensor": [[4.72, 0.34, 0], [-0.34, 4.72, 0], [0, 0, 4.03]]}, {"site": "Bi1", "mean": 4.12, "tensor": [[4.35, -0.3, 0], [0.3, 4.35, 0], [0, 0, 3.67]]}, {"site": "Bi2", "mean": 4.45, "tensor": [[4.38, -0.04, 0], [0.04, 4.38, 0], [0, 0, 4.6]]}, {"site": "O1", "mean": -2.91, "tensor": [[-3.2, 0, 0], [0, -3.0, 0.86], [0, 1.24, -2.53]]}, {"site": "O2", "mean": -2.9, "tensor": [[-2.51, -0.57, 0.41], [-0.46, -3.36, -0.51], [0.62, -0.28, -2.83]]}], "infrared_active_frequencies_cm-1": [-35, 32, 47, 83, 87, 129, 163, 177, 184, 191, 220, 225, 259, 286, 304, 307, 321, 406, 407, 456, 566], "permittivity_that_each_adds": null, "other_optical_frequencies_cm-1": [19, 41, 43, 48, 72, 73, 100, 102, 133, 134, 139, 145, 149, 161, 174, 181, 187, 191, 214, 227, 232, 241, 268, 300, 315, 321, 332, 367, 418, 420, 443, 461, 461, 474, 530, 541, 587], "highest_polar_longitudinal_frequency_cm-1": 585}, "ground_state": {"method": "r²SCAN", "program": "dft", "energy_above_hull_meV_per_atom": 111, "magnetic_order": "none"}, "notes_on_the_results": {"notes": ["The static permittivity is too unsure to count as a result. A vibration at Γ is imaginary, at 35i cm⁻¹, so in r²SCAN the crystal would distort, unless zero-point motion or heat holds it. The ions' response holds only at a minimum. Moving the atoms along the vibration at 35i cm⁻¹ would lower the space group to P3c1. From the electrons and the real vibrations alone, the static permittivity would be 57.2 in the plane of a and b and 31.5 along c, with a mean of 48.6. That leaves out a polar vibration that came out imaginary or at zero, so a real crystal's value may be far higher for a field along that vibration's dipole.", "The lowest optical vibration's kinetic energy is 63% O, 20% La and 16% Bi, and the highest one's 96% O.", "By site, the lowest vibration's kinetic energy is 35% O2, 29% O1, 20% La and 13% Bi1.", "The structure's symmetry forbids piezoelectricity.", "The remaining notes are on the crystal's structure and ground state.", "Another structure of this formula, one from the Materials Project in space group C2, lies 53 meV per atom below the crystal.", "The ground state's band edges weren't searched for again with spin–orbit coupling, so its gap with that may be too wide.", "Without spin–orbit coupling, a wide gap in r²SCAN of an oxide of Bi is typically within about 10% of the measured edge of absorption."]}, "run_times": {"this_property": ["r²SCAN DFPT Γ-point phonons, permittivity and Born charges with their ground state (30 atoms, 36 k-points, further k-points of its own for the field's response): 1.8 min on 16 vCPUs (AMD EPYC).", "r²SCAN DFPT Γ-point phonons with their ground state (30 atoms, 144 k-points): 4.2 min on 16 vCPUs (AMD EPYC).", "Together these used 95 vCPU-minutes."]}}